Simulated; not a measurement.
{"formula": "Sr3Cr2O8", "space_group": "P-1", "property": "effective masses", "method": {"name": "r²SCAN+U without spin–orbit coupling or phonons, as the bare bands' conductivity masses, averaged over each edge's carriers at 300 K", "program": "The DFT code and BoltzTraP2 26.3.1"}, "notes": ["A carrier's mass is the harmonic mean over directions.", "The distance to the next band is the least at one k-point, among the states within 0.1 eV of the edge.", "A density-of-states mass is that of one band with both spins which would hold as many carriers.", "The moments are held in their order, which a real crystal may have lost at 300 K. Another order, even of nearly the same energy, can halve or double a heavy mass.", "Values are capped at 50 mₑ. A heavier mass is only rough, and the interpolation's noise can make it far too light.", "These masses can depend strongly on the U, and with the same U two codes differed by a quarter in one of our tests. Real carriers in such a crystal may hop as small polarons, which are left out.", "Coordinates of k are in the reciprocal axes of the conventional cell.", "The remaining notes are on the crystal's structure and ground state.", "r²SCAN+U can choose the wrong magnetic order, or give one to a crystal that really has none."], "caution": "Some of these results are doubtful; see the notes after them.", "structure": {"cell": {"a": 5.575, "b": 7.423, "c": 9.314, "alpha": 69.55, "beta": 89.89, "gamma": 89.78}, "sites": [["Sr", "2i", 0.2051, 0.2482, 0.2522], ["Sr", "2i", 0.2474, 0.6605, 0.4447], ["Sr", "2i", 0.25, 0.8483, 0.0409], ["Cr", "2i", 0.2603, 0.0633, 0.6541], ["Cr", "2i", 0.2608, 0.4405, 0.8421], ["O", "2i", 0.0117, 0.0492, 0.7657], ["O", "2i", 0.0372, 0.4741, 0.7105], ["O", "2i", 0.2177, 0.6144, 0.9158], ["O", "2i", 0.2235, 0.8973, 0.5719], ["O", "2i", 0.2452, 0.2188, 0.9815], ["O", "2i", 0.2873, 0.286, 0.5177], ["O", "2i", 0.4666, 0.5498, 0.2415], ["O", "2i", 0.4925, 0.97, 0.2334]], "relaxed_in": "r²SCAN+U (U = 1 eV on Cr)", "starting_structure": "a calculated one from the Alexandria database"}, "values": {"electron_mass_mₑ": 7.3, "electron_masses_by_direction_mₑ": {"at 10° from [01−1]": 3.3, "at 10° from a": 11, "at 16° from [011]": "over 50"}, "electron_density_of_states_mass_mₑ": 4.9, "effective_density_of_conduction_states_at_300_K_per_cm3": 2.7e+20, "conduction_bottom_at": "zone-boundary point k = (0, 0.5, 0.5)", "distance_to_the_next_conduction_band_of_its_spin_eV": 0.04, "distance_to_the_conduction_bottom_of_the_other_spin_eV": 0.87, "hole_mass_mₑ": 5.9, "hole_masses_by_direction_mₑ": {"at 16° from [10−1]": 4.0, "at 27° from [101]": 4.7, "at 2° from b": 21}, "hole_density_of_states_mass_mₑ": 4.3, "effective_density_of_valence_states_at_300_K_per_cm3": 2.2e+20, "valence_top_at": "zone-boundary point k = (0.5, 0.5, 0.5)", "distance_to_the_next_valence_band_of_its_spin_eV": 0.0, "distance_to_the_valence_top_of_the_other_spin_eV": 2.28}, "ground_state": {"method": "r²SCAN+U", "program": "dft", "energy_above_hull_meV_per_atom": 0, "magnetic_order": "ferromagnetic", "kind_of_order_is_decided_in_this_method": false}, "notes_on_the_results": {"notes": ["Electrons, whose edge lies at the zone-boundary point k = (0, 0.5, 0.5): 3.32 mₑ at 10° from [01−1], 10.7 at 10° from a and 59 at 16° from [011], with a harmonic mean of 7.28. Their density-of-states mass, that of one band with both spins which would hold as many carriers as all their valleys do, is 4.87 mₑ. At the edge's own wavevector, the next band of its spin lies 0.22 eV higher. Among the states within 0.1 eV of the edge, that vertical distance falls to about 0.04 eV. The other spin's edge lies about 0.87 eV higher.", "The gap of these bands, 0.44 eV, is well under HSE06's, 2.16, but HSE06 can overstate the gaps of such compounds, so either may be the nearer.", "The real crystal may be a metal, without these band edges.", "The remaining notes are on the crystal's structure and ground state.", "The magnetic order is undecided, since the lowest states are too close to rank with confidence.", "The gap depends on the order: in r²SCAN+U and on the same k-points, another state, with opposed spins and no net moment, has a gap that is 0.19 eV wider.", "In our tests on oxides of tetravalent or pentavalent Cr, so narrow a gap in r²SCAN with a U was typically a quarter of HSE06's. So it may be several times too narrow, though the only one that we could set against measurement was too wide."], "on_the_method": {"known_error": "We have no test on magnets or on bands as narrow as its electrons' and holes', whose masses depend strongly on the functional and the U, and whose real carriers often hop as small polarons."}}, "run_times": {"this_property": ["r²SCAN+U single point with band energies, 5 runs (26 atoms, 128 k-points, spin-polarised): from 59 s (bands at 74 k-points) to 2.5 min (bands at 320 k-points) on 16 vCPUs (AMD EPYC), summing to 7.7 min.", "BoltzTraP2, band interpolation and Boltzmann transport (26 atoms, 8 bands, 453 irreducible k-points): 8 s on 4 vCPUs (AMD EPYC).", "Together these used 2.1 vCPU-hours."]}}